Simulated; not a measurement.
{"formula": "Sm2(Se2O5)2(SeO3)", "space_group": "P2_1/c", "property": "Bader charges", "method": {"name": "r²SCAN+rVV10, with Bader's analysis of the density", "program": "our DFT code", "known_error": "In our tests on ten compounds of lanthanides with 4f in the core, our DFT code's charge on the lanthanide was 0.03 to 0.08 e higher than VASP's, and no other element's differed by more."}, "notes": ["Sites are numbered by element in the order of the structure's list, and are given only where an element's atoms differ by 0.05 e or more.", "A Bader charge is not an oxidation state: in a salt it's usually smaller, and in an alloy it also counts how the atoms share the space.", "Our own script averages the atoms' charges, and gives any maximum of the density on a bond between two like atoms of a non-metal or metalloid to those atoms.", "The remaining notes are on the crystal's structure and ground state.", "Sm is calculated as trivalent, with its 4f electrons held in the core, so their moment and levels are left out. Its PAW file is pslibrary's, regenerated with an added f projector that was set by agreement with VASP.", "Sm's empty 4f level may really lie below the conduction band, and narrow the gap.", "The gap in r²SCAN+rVV10 is usually too narrow, unless a real 4f level lies inside it."], "values": {"mean_charges_e": {"Sm": 2.32, "Se": 2.09, "O": -1.16}, "charges_of_unlike_sites_e": {"O1": -1.22, "O2": -1.2, "O3": -1.2, "O4": -1.21, "O5": -1.21, "O6": -1.14, "O7": -1.16, "O8": -1.16, "O9": -1.06, "O10": -1.16, "O11": -1.18, "O12": -1.04, "O13": -1.16}, "mean_basin_volumes_Å3": {"Sm": 14.9, "Se": 15.2, "O": 14.5}}, "structure": {"cell": {"a": 9.931, "b": 10.144, "c": 12.819, "beta": 112.38}, "sites": [["Sm", "4e", 0.06, 0.1771, 0.4212], ["Sm", "4e", 0.1839, 0.7396, 0.4099], ["Se", "4e", 0.1071, 0.0875, 0.725], ["Se", "4e", 0.1569, 0.0598, 0.1802], ["Se", "4e", 0.3554, 0.7332, 0.1959], ["Se", "4e", 0.3642, 0.0842, 0.0395], ["Se", "4e", 0.4217, 0.0196, 0.6032], ["O", "4e", 0.0123, 0.5658, 0.9145], ["O", "4e", 0.0195, 0.6692, 0.7373], ["O", "4e", 0.0522, 0.178, 0.0917], ["O", "4e", 0.0946, 0.5718, 0.2642], ["O", "4e", 0.1826, 0.7441, 0.0973], ["O", "4e", 0.2054, 0.1196, 0.3096], ["O", "4e", 0.2028, 0.1291, 0.9443], ["O", "4e", 0.2888, 0.1294, 0.5602], ["O", "4e", 0.3323, 0.0961, 0.1704], ["O", "4e", 0.3394, 0.7281, 0.8154], ["O", "4e", 0.3576, 0.5786, 0.5173], ["O", "4e", 0.3632, 0.5569, 0.212], ["O", "4e", 0.3729, 0.6043, 0.0102]], "relaxed_in": "r²SCAN+rVV10", "starting_structure": "a calculated one from the Materials Project"}, "ground_state": {"method": "r²SCAN+rVV10", "program": "our DFT code", "energy_above_hull_meV_per_atom": 0, "magnetic_order_without_4f_moments": "none"}, "run_times": {"this_property": ["Our DFT code, r²SCAN+rVV10 single point with Bader charges (80 atoms, 36 k-points): 1.7 min on 16 vCPUs (Intel Xeon)."]}}